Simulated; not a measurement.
{"film": "amorphous InGaZnO₄ of low density (4.75 g/cm³)", "defect": "one added H", "method": "Plane-wave PAW DFT in VASP 6.6.1, with the potentials In_d, Ga_d_GW, Zn, O and H, at 450 eV, in a periodic amorphous cell of about 72 metal atoms, made self-consistent at the one k-point (¼, ¼, ¼). Each run begins with a rough one in PBEsol, which in a charged cell gives a BRMIX warning, as it starts from neutral atoms. Every run is a single point at a structure that r²SCAN relaxed in our DFT code, in a cell that a learned potential had quenched. A defect's structure is a minimum from a search about one site. It needn't be the lowest there, nor its charge the stable one. The cell has one defect for about 100 O, and a uniform background cancels any charge. Its O are matched to the perfect film's by the least movement, which also names any vacant site, and a distance from the defect is from the nearest of that site and its H. r²SCAN and LAK are meta-GGAs, and HSE06 is a screened hybrid. A quadrupole coupling, as NMR sees it, is C_Q = eQV_zz/h, where V_zz is the largest principal value in size of the electric field gradient at the nucleus, with the atoms at rest and no spin. η is that tensor's asymmetry, from 0 to 1, and near 1 the sign of C_Q means little. Q is 2.85783 for ²H, −25.58 for ¹⁷O, 772 for ¹¹⁵In, 107 for ⁷¹Ga and 122 for ⁶⁷Zn, in mb (Pyykkö, Mol. Phys. 116, 1328, 2018), the last good to 8%. The cores are frozen, so their polarisation is left out. The atoms described are any H, any hydroxyl's O, the nearest metal to any H on metal and, where electrons are trapped, the nearby metal or pair of metals whose spheres gain most s electrons in r²SCAN. Beside an H, those must also match the metals that hold the electrons in our DFT code. If that leaves no O or no metal, the most changed one is added, which is that within 4 Å whose 1s level the defect moves most, up or down. In, Ga and Zn count as bonded to O within 2.65, 2.35 and 2.5 Å, and to H within 2.45, 2.2 and 2.25, and H to O within 1.3.", "film's_making": "The film is modelled by 8 cubic, periodic and stoichiometric cells of 168 atoms, with no surface and no hydrogen of their own. A learned potential cooled each from a melt, at 10 K/ps from 1,900 to 700 K, in a swollen box that it then released, which left it less dense, with wider voids. r²SCAN relaxed the cells to zero pressure, though a cube keeps a shear stress of about 1 GPa, and aged them: it put a vacancy (neutral, and +2) or a proton at each O, or a hydride beside each metal atom, relaxed, undid that and relaxed again, and kept any form that was over 0.04 eV lower with no O–O or metal–metal bond. A wider search can still find lower ones. A sputtered or ALD film isn't made so, and its structure may differ.", "known_errors": "Against PySCF's r²SCAN with all electrons in 11 small molecules, the gradients at In, Ga and Zn were on average 10 to 12% too small with the usual potentials, and 2 to 4% with semicore ones, which free the next s and p shells. With either they were about 4% too small at O, and 3% too large at H. In four cells of amorphous InGaZnO₄, semicore potentials raised In's by 10%, Ga's by 9% and Zn's by 4%. No value here is corrected for that. In five defects' cells with the usual potentials, a cutoff of 600 eV or four k-points moved an element's in r²SCAN by under 1% on average. No larger cell was tried, and no second code has repeated a film.", "lab_check": "Against seven measured couplings of Zn, Ga and O in crystalline oxides and hydroxides, r²SCAN's median miss was 20%, which misses our bar of 15%, LAK's 20% and HSE06's 18%. r²SCAN's were 20 to 26% too small at three Ga, 43% at the one Zn, and up to 17% too large at three O. With semicore potentials, which we tried afterwards, its median miss was 18%. We found none at In or H, or in a film.", "series": "Quadrupole couplings: added H atoms in amorphous InGaZnO₄ of low density (4.75 g/cm³)", "cell": {"name": "cell 2, site 127", "atoms_with_no_defect": "In24 Ga24 Zn24 O96", "side_Å": 13.91, "film's_density_g/cm³": 4.75}, "charge": "+1", "hydrogen_is": "a hydroxyl", "atoms_within_4_Å_of_the_defect_or_described_below,_by_their_numbers_in_this_cell,_xyz_in_Å": "H 168: 0.00 0.00 0.00; O 96: -0.38 0.86 0.42; O 127: 0.58 -1.23 -0.52; Ga 46: 0.55 2.07 -0.56; Zn 69: 0.03 0.48 2.30; Zn 65: -0.62 -2.17 0.79; O 145: -0.72 -1.33 2.50; In 16: -0.49 -2.03 -2.27; Ga 36: 2.27 -1.77 -1.16; O 147: 0.71 1.83 -2.44; O 134: 2.03 0.41 2.38; O 100: 2.41 2.09 -0.26; O 74: -1.67 -2.79 -0.68; O 132: 2.81 -0.48 -2.37; O 167: -1.17 -0.51 -3.50; O 106: -0.28 3.66 -0.70; Zn 53: 2.96 -1.37 1.88; Zn 57: 2.88 1.37 -2.01; Zn 66: 3.41 1.34 1.27; O 86: 1.68 -2.74 2.26; Ga 26: -0.25 1.00 -3.85", "about_this_form": ["The film doesn't go back once this defect is undone, so its changes include a lasting rearrangement."], "nuclei": [{"nucleus": "²H of atom 168", "is": "a hydroxyl's H", "neighbours_(and_how_many_O_each_metal_has)": "nearest O at 1.034 and 1.46 Å; its O has Ga at 1.81 Å (4 O), Zn at 1.96 Å (4 O)", "C_Q_MHz": {"r²SCAN": 0.127, "LAK": 0.122, "HSE06": 0.126}, "η": {"r²SCAN": 0.22, "LAK": 0.24, "HSE06": 0.22}}, {"nucleus": "¹⁷O of atom 96", "is": "a hydroxyl's O", "neighbours_(and_how_many_O_each_metal_has)": "Ga at 1.81 Å (4 O), Zn at 1.96 Å (4 O); H at 1.034 Å", "from_the_defect_Å": 1.03, "in_the_perfect_film": "Ga at 1.80 Å (4 O), Zn at 1.91 Å (4 O), In at 2.10 Å (5 O)", "moved_from_there_Å": 0.63, "in_the_perfect_film_in_r²SCAN": {"C_Q_MHz": 3.44, "η": 0.89}, "C_Q_MHz": {"r²SCAN": 5.07, "LAK": 4.95, "HSE06": 5.14}, "η": {"r²SCAN": 0.24, "LAK": 0.3, "HSE06": 0.25}}, {"nucleus": "⁶⁷Zn of atom 57", "is": "the most changed metal within 4 Å", "neighbours": "O at 1.88, 1.89, 1.96 and 2.26 Å; nearest metal Ga at 2.83 Å", "from_the_defect_Å": 3.77, "in_the_perfect_film": "O at 1.86, 1.89 and 1.90 Å; nearest metal Ga at 2.96 Å", "moved_from_there_Å": 0.56, "in_the_perfect_film_in_r²SCAN": {"C_Q_MHz": 52.7, "η": 0.21}, "C_Q_MHz": {"r²SCAN": 36.5, "LAK": 37.4, "HSE06": 37.3}, "η": {"r²SCAN": 0.28, "LAK": 0.27, "HSE06": 0.28}}], "other_atoms_within_4_Å": {"columns": "the atom (and its neighbours), its distance from the defect in Å, C_Q in MHz in the perfect film in r²SCAN, the same here in r²SCAN, LAK and HSE06, and η here in r²SCAN", "rows": ["O 127 (InGaZn, was InGa2) 1.46 4.12 2.61 2.42 2.72 0.93", "Ga 46 (4 O) 2.21 -19.3 20.0 19.9 20.8 0.43", "Zn 69 (4 O) 2.35 23.2 12.1 12.2 12.3 0.87", "Zn 65 (3 O) 2.39 50.0 40.1 40.6 40.9 0.79", "O 145 (GaZn2) 2.92 5.04 5.04 4.90 5.07 0.09", "In 16 (5 O) 3.08 -163 -209 -204 -220 0.85", "Ga 36 (4 O) 3.10 15.6 14.5 14.6 15.0 0.95", "O 147 (InGa2Zn, was InGa2) 3.13 5.04 -3.44 -3.22 -3.56 0.68", "O 134 (Zn4) 3.15 3.13 2.30 2.10 2.36 0.15", "O 100 (InGaZn2) 3.20 2.98 -2.76 -2.65 -2.89 0.80", "O 74 (InGaZn) 3.32 5.13 5.15 4.83 5.28 0.30", "O 132 (InGaZn) 3.70 5.20 5.53 5.07 5.73 0.27", "O 167 (InGaZn) 3.73 5.61 5.75 5.39 5.88 0.30", "O 106 (InGa2, was In2Ga) 3.74 5.41 5.50 5.07 5.68 0.74", "Zn 53 (4 O) 3.76 43.9 42.6 43.3 43.2 0.85", "Zn 66 (4 O) 3.88 22.0 27.7 28.2 28.0 0.51", "O 86 (InGaZn) 3.93 5.26 4.28 4.02 4.46 0.62", "Ga 26 (4 O) 3.99 -13.7 -14.8 -14.8 -15.5 0.71"]}, "run_times": ["r²SCAN ground state, with core levels and field gradients, in VASP, 2 runs (168 to 169 atoms): 542 to 996 s each on 16 vCPUs (Intel Xeon).", "LAK ground state, with core levels and field gradients, in VASP (169 atoms): 654 s on 16 vCPUs (Intel Xeon).", "HSE06 ground state, with core levels and field gradients, in VASP (169 atoms): 3,212 s on 16 vCPUs (AMD EPYC)."]}